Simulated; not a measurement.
{"formula": "TlMgPuBr6", "space_group": "P-31c", "property": "relaxed structure and formation energy", "method": {"name": "r²SCAN+U (U = 1 eV on Pu)", "program": "dft", "known_error": "On 18 oxides and halides of Np and Pu in our tests, each left out of the fit of its elements' energies, it missed measured formation enthalpies by 0.04 eV per atom on average, but, partly against estimated enthalpies, it put some halides 0.05 to 0.27 too low."}, "notes": ["A learned potential took the relaxation's first steps, and DFT finished it. No distortion of lower symmetry was looked for, except any that an order of spins or orbitals brings, so the crystal may be unstable against one.", "The values with spin–orbit coupling rest on a further run, with no atom moved and the spins started along c. All the others leave it out.", "The hull is built from a list of measured and predicted phases of these elements, in the same method. Most of those were relaxed by a learned potential and then loosely by DFT, which in a few left the potential's cell as it was.", "The energies of the metals with a U, and of O₂, F₂ and Cl₂, each have a shift that is fitted to measured formation enthalpies.", "The density takes Pu's mass number as 244.", "Our list of phases has no other structure of this formula, so none was compared.", "The moments on plutonium are the spins alone, without the orbital moment, which opposes the spin and is usually as large or larger. The real moments on plutonium, and their order, may be quite different, or they may vanish. With five 5f electrons plutonium's real moment is about 1 μB at most, and with six it is zero, so a larger spin here doesn't mean a larger real moment.", "Plutonium has no stable isotope, so this crystal is radioactive.", "The formation energy isn't corrected for spin–orbit coupling.", "In our tests on NpO₂ and PuO₂, the gap in r²SCAN+U was 0.9 to 1.4 eV too narrow (against the measured gaps in McCleskey et al., J. Appl. Phys. 113, 013515, 2013).", "With spin–orbit coupling a gap in r²SCAN+U is usually too narrow, so it needn't be nearer the real one than the gap without.", "r²SCAN+U can choose the wrong magnetic order, or give one to a crystal that really has none."], "caution": "Some of these results are doubtful; see the notes after them.", "values": {"formation_energy_eV_per_atom": -1.662, "energy_above_hull_meV_per_atom": 31, "band_gap_eV": 1.96, "gap_is_direct": true, "least_direct_gap_eV": 1.96, "density_g_per_cm3": 4.87, "volume_Å3_per_atom": 36.04, "magnetic_order": "ferromagnetic", "kind_of_order_is_decided_in_this_method": false, "net_moment_μB_per_formula_unit": 5.0, "band_gap_with_spin_orbit_eV": 1.82, "dimensions_of_bonding": 3, "is_polar": false, "nearest_neighbours_Å": {"Mg–Br": 2.69, "Pu–Br": 2.89, "Tl–Br": 3.33}, "neighbours": {"Tl": "6 Br at 3.33 Å [TlBr₆ octahedron]", "Mg": "6 Br at 2.69 Å [MgBr₆ octahedron, angles 86 to 96°]", "Pu": "6 Br at 2.89 Å [PuBr₆ octahedron, angles 79 to 96°]", "Br": "1 Mg at 2.69 Å, 1 Pu at 2.89 Å and 1 Tl at 3.33 Å"}, "lowest_mixture_of_other_formulas": [{"formula": "Tl2PuBr5", "space_group": "Pnma", "share_of_atoms": 0.444, "formation_energy_eV_per_atom": -1.531, "structure_is_from": "Alexandria"}, {"formula": "MgBr2", "space_group": "P-3m1", "share_of_atoms": 0.333, "formation_energy_eV_per_atom": -1.716, "structure_is_from": "the Materials Project"}, {"formula": "PuBr3", "space_group": "C2/m", "share_of_atoms": 0.222, "formation_energy_eV_per_atom": -1.983, "structure_is_from": "the Materials Project"}], "energy_above_that_mixture_meV_per_atom": 31}, "structure": {"cell": {"a": 7.255, "c": 14.23}, "sites": [["Tl", "2b", 0, 0, 0], ["Mg", "2c", "1/3", "2/3", 0.25], ["Pu", "2d", "2/3", "1/3", 0.25], ["Br", "12i", 0.0207, 0.3784, 0.1392]], "relaxed_in": "r²SCAN+U (U = 1 eV on Pu)", "before_relaxation": {"source": "a calculated one from the Alexandria database", "space_group": "P-31c", "cell": {"a": 7.306, "c": 14.393}, "sites": [["Tl", "2b", 0, 0, 0], ["Mg", "2c", "1/3", "2/3", 0.25], ["Pu", "2d", "2/3", "1/3", 0.25], ["Br", "12i", 0.0188, 0.3792, 0.1406]]}}, "notes_on_the_results": {"notes": ["Through its 6 Br, Tl shares corners with 6 Mg and 6 Pu. Through its 6 Br, Mg shares edges with 3 Pu, and corners with 6 Tl. Through its 6 Br, Pu shares edges with 3 Mg, and corners with 6 Tl.", "The formation energy is relative to hcp Tl, hcp Mg, Pu's fitted energy and solid Br₂.", "The magnetic order is undecided, since the lowest states are too close to rank with confidence. The spins lie 7.3 Å or more apart and hardly couple, so they would be paramagnetic at all but the lowest temperatures.", "An order of the f orbitals shifts atoms by up to 0.02 Å, which is averaged out in the structure that is given.", "Occupations of the f shells' natural orbitals, out of 1 for each spin, with U = 1 eV on Pu: Pu, majority 1.00, 0.99 × 4, 0.08, 0.07 and minority 0.04 × 2, 0.03, 0.01 × 3, 0.00. These 5f orbitals are found without spin–orbit coupling, which would mix them, so the real states are combinations of them.", "The electrons with a U may settle in several states, and this is the lowest that a search found in this cell. The orbitals with a U have less symmetry than the starting structure, and the atoms were free to follow.", "The band gap is direct, at M. Both edges of the gap belong to the majority spin."]}, "run_times": {"relaxation_and_ground_state": ["The learned potential PET-OMat, first guess at the structure, which DFT may not use (18 atoms): 13 s on 4 vCPUs (AMD EPYC).", "r²SCAN+U single point, 10 runs (18 atoms, spin-polarised): from 34 s (8 k-points, light settings) to 6.8 min (32 k-points) on 4 vCPUs (Intel Xeon), summing to 26 min.", "r²SCAN+U single point, 11 runs (spin-polarised): from 30 s (36 atoms, 8 k-points, light settings) to 4.2 min (18 atoms, 32 k-points) on 16 vCPUs (Intel Xeon), summing to 14 min.", "r²SCAN+U search for the lowest filling of the orbitals, 3 runs (18 atoms, 4 k-points, spin-polarised, light settings): 35 s to 7.7 min each on 4 vCPUs (Intel Xeon), summing to 14 min.", "r²SCAN+U single point, with its SCF unconverged, 2 runs (18 atoms, 32 k-points, spin-polarised): 16 to 18 min each on 4 vCPUs (Intel Xeon).", "r²SCAN+U relaxation, 5 runs (18 atoms, spin-polarised): from 2.1 min (16 k-points, 3 steps) to 14 min (16 k-points, 12 steps) on 16 vCPUs (Intel Xeon), summing to 28 min.", "r²SCAN+U single point with band energies, 3 runs (18 atoms, spin-polarised): from 46 s (12 k-points, bands at 17 k-points) to 85 s (60 k-points, bands at 45 k-points) on 16 vCPUs (Intel Xeon), summing to 3.4 min.", "r²SCAN+U+SOC single point with band energies, 2 runs (18 atoms, 12 k-points): 4.9 min (bands at 17 k-points) and 19 min (with a search for the band edges over many further k-points) on 16 vCPUs (Intel Xeon).", "Together these used 23 vCPU-hours."]}}